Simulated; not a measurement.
{"formula": "Y2Ti3Ge4", "space_group": "P2_1/c", "property": "Bader charges", "method": {"name": "r²SCAN, with Bader's analysis of the density", "program": "our DFT code", "known_error": "In our tests on over 100 crystals, our DFT code's and VASP's mean charges of an element differed by 0.01 e in the median, and by about 0.3 e at most, in perchlorates, where our DFT code's match a calculation with all the electrons."}, "notes": ["Sites are numbered by element in the order of the structure's list, and are given only where an element's atoms differ by 0.05 e or more.", "A Bader charge is not an oxidation state: in a salt it's usually smaller, and in an alloy it also counts how the atoms share the space.", "Our own script averages the atoms' charges, and gives any maximum of the density on a bond between two like atoms of a non-metal or metalloid to those atoms.", "Electrons between the atoms, as in an electride, count as an atom's unless the density has a maximum there.", "The remaining notes are on the crystal's structure and ground state.", "r²SCAN can give a metal moments that are too large, or that the real one lacks, and can choose the wrong order."], "structure": {"cell": {"a": 7.165, "b": 7.159, "c": 7.001, "beta": 109.76}, "sites": [["Y", "4e", 0.3096, 0.1727, 0.439], ["Ti", "2a", 0, 0, 0], ["Ti", "4e", 0.2452, 0.6706, 0.2529], ["Ge", "4e", 0.002, 0.1319, 0.6357], ["Ge", "4e", 0.4138, 0.5437, 0.6434]], "relaxed_in": "r²SCAN", "starting_structure": "a calculated one from the Alexandria database"}, "values": {"mean_charges_e": {"Y": 1.57, "Ti": 1.2, "Ge": -1.69}, "charges_of_unlike_sites_e": {"Ti1": 1.15, "Ti2": 1.23, "Ge1": -1.66, "Ge2": -1.72}, "mean_basin_volumes_Å3": {"Y": 15.5, "Ti": 12.1, "Ge": 25.4}}, "ground_state": {"method": "r²SCAN", "program": "our DFT code", "energy_above_hull_meV_per_atom": 0, "magnetic_order": "ferromagnetic"}, "run_times": {"this_property": ["Our DFT code, r²SCAN single point with Bader charges (18 atoms, 280 k-points, spin-polarised): 1.9 min on 16 vCPUs (AMD EPYC)."]}}